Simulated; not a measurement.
{"material": "amorphous Mg₆₁Ta₃₂Ni₇", "family": "amorphous metals", "design": {"base": "Mg", "second": "Ni", "second_percent": 7, "third": "Ta", "third_percent": 32, "fourth": null, "fourth_percent": 0}, "nominal_atomic_percent": {"Mg": 61.0, "Ni": 7.0, "Ta": 32.0}, "method": "One cell of this glass, which learned potentials quenched from the melt and DFT then relaxed. One cell's values scatter about the glass's. So fast a quench leaves more disorder than a real glass has, and the composition may really crystallise or unmix. VASP then calculated the cells in r²SCAN at one k-point, without spin. A cell counts as relaxed if no force is over 0.15 eV/Å. For the moduli, our DFT code relaxed the atoms of this cell further, to a tolerance of 0.01 eV/Å, in r²SCAN at one k-point, at VASP's volume and with spin treated as in VASP. No atom moved by more than 0.06 Å. Our DFT code then relaxed the atoms again under each of six strains, at ±1%. A cell gives no moduli if an atom then moves by over 0.15 Å. One k-point is coarse for a metal, so a finer mesh could move the moduli either way. The moduli are Voigt's averages, an upper bound. Neighbours are counted within the mean of their solid-angle shells, and their means are over the atoms. The mean bond length averages each kind of bond's median. The formation energy is from the elements' crystals and molecules, whose runs had their own cutoff and k-meshes, with no correction.", "check_against_measurements": {"summary": "Against measurements on amorphous metals, this method's mean error, and its root-mean-square error in a change, were: density 3% high and 9% (31 cases); Young's modulus 9% low and 17% (58 cases, and 2 with no value). Over amorphous materials of all sorts, they were 1% high and 2% for 50 bond lengths, and 1% high and 13% for 53 coordination numbers. No formation energy or thermal conductivity was compared. Magnetisations were compared almost only for alloys rich in Fe, Co and Ni. The spins start parallel, so a dilute alloy can keep a moment here and really be no ferromagnet, as Co₄₅Y₅₅ did, with 0.12 T. Moduli for which DFT relaxed the atoms under strain, as here, weren't compared with measurements. In those that were, a learned potential proposed how the atoms shift, which relaxes them less fully, and so gives stiffer values. So this record's method is probably further below measured moduli, on average, than that comparison shows.", "properties": {"density": {"bar": "missed, with an error in a change of 9%, against a bar of 5.5% and 80% for predicting no change", "least_change_taken_as_resolved": "10%"}, "Young's modulus": {"bar": "unchecked", "least_change_taken_as_resolved": "22%"}}}, "caution": "Some of these results are doubtful; see the notes after them.", "atoms_in_the_cell": {"Mg": 61, "Ni": 7, "Ta": 32}, "density_g_per_cm3": 6.251, "youngs_modulus_gpa": 57.87, "mean_coordination": 12.24, "mean_bond_length_angstrom": 3.045, "formation_energy_ev_per_atom": 0.166, "bulk_modulus_gpa": 59.763, "shear_modulus_gpa": 21.616, "failures": [], "structure_from_the_learned_potential": {"cubic_cell_side_angstrom": 12.719, "positions_angstrom": {"Mg": [[0.336, 7.79, 2.015], [0.451, 8.881, 11.835], [3.407, 10.327, 7.984], [3.093, 3.579, 0.407], [7.892, 4.246, 4.27], [1.948, 6.097, 4.688], [3.893, 11.279, 5.294], [3.897, 7.404, 6.708], [0.372, 4.644, 2.358], [5.448, 8.047, 9.14], [5.703, 5.16, 7.893], [12.286, 6.468, 9.8], [3.665, 5.828, 2.332], [0.842, 2.161, 5.845], [2.599, 0.718, 8.034], [2.94, 9.234, 0.951], [10.295, 7.165, 7.512], [12.099, 1.603, 11.202], [2.695, 2.913, 3.417], [4.431, 12.671, 10.439], [2.067, 12.551, 3.369], [0.587, 4.222, 11.835], [2.006, 9.336, 3.99], [3.863, 4.944, 10.404], [0.835, 8.423, 6.73], [0.11, 5.441, 6.946], [9.894, 2.13, 8.365], [11.895, 10.135, 4.375], [2.367, 7.369, 9.32], [4.277, 1.854, 5.677], [4.736, 10.796, 2.528], [2.893, 4.219, 7.249], [3.947, 0.368, 0.717], [9.697, 12.584, 1.276], [11.305, 6.22, 0.04], [1.659, 11.972, 11.661], [5.167, 4.902, 4.74], [12.387, 0.221, 8.629], [10.748, 3.702, 5.322], [0.687, 10.208, 9.198], [4.97, 2.522, 8.915], [9.825, 5.316, 2.561], [11.82, 0.797, 3.422], [10.606, 9.187, 10.035], [11.66, 6.958, 4.645], [10.794, 0.392, 6.107], [3.357, 9.725, 10.77], [0.047, 10.973, 1.56], [2.331, 6.603, 12.412], [7.258, 2.171, 6.701], [10.378, 9.256, 0.139], [0.276, 3.255, 8.781], [11.46, 11.623, 11.474], [0.994, 11.591, 6.215], [4.726, 8.056, 4.086], [10.889, 2.793, 1.059], [8.593, 4.88, 7.076], [2.401, 2.079, 10.716], [9.926, 8.61, 2.844], [0.963, 1.475, 1.048], [11.024, 10.308, 7.252]], "Ni": [[7.577, 6.605, 8.851], [10.777, 4.704, 8.337], [4.616, 7.694, 11.602], [6.449, 2.214, 4.066], [4.55, 0.674, 3.318], [9.188, 6.451, 4.995], [4.713, 5.462, 0.109]], "Ta": [[8.415, 7.177, 0.648], [7.438, 7.192, 3.38], [7.284, 0.91, 9.539], [5.587, 10.46, 12.406], [9.021, 9.056, 5.577], [6.974, 9.875, 4.083], [9.201, 11.476, 4.077], [9.471, 11.927, 9.16], [6.087, 9.868, 6.768], [10.625, 4.027, 10.567], [8.876, 1.365, 3.964], [6.531, 10.909, 9.555], [6.927, 12.699, 2.324], [6.176, 3.172, 11.903], [8.81, 4.502, 12.494], [6.401, 12.571, 4.916], [7.935, 2.458, 1.45], [6.693, 5.127, 1.578], [9.045, 1.691, 11.423], [5.512, 12.51, 7.551], [5.746, 7.91, 1.082], [5.315, 2.711, 1.995], [8.187, 11.795, 6.815], [7.715, 10.03, 1.316], [8.3, 9.176, 8.327], [7.085, 7.314, 6.293], [8.548, 11.261, 11.554], [9.319, 6.514, 10.519], [6.597, 6.028, 11.346], [6.72, 0.4, 12.317], [7.894, 3.866, 9.765], [7.479, 8.689, 11.224]]}}, "structure_relaxed_by_dft": {"cubic_cell_side_angstrom": 12.685, "positions_angstrom": {"Mg": [[0.316, 7.778, 2.062], [0.47, 8.827, 11.804], [3.346, 10.367, 7.935], [3.103, 3.391, 0.26], [7.933, 4.243, 4.315], [1.968, 6.028, 4.686], [3.902, 11.358, 5.286], [3.891, 7.413, 6.69], [0.395, 4.636, 2.363], [5.393, 8.075, 9.178], [5.669, 5.141, 7.898], [12.227, 6.468, 9.837], [3.636, 5.71, 2.292], [0.866, 2.16, 5.704], [2.64, 0.746, 7.865], [2.936, 9.174, 0.928], [10.305, 7.196, 7.536], [11.922, 1.533, 11.058], [2.696, 2.884, 3.317], [4.389, 12.672, 10.398], [2.087, 12.54, 3.333], [0.519, 4.111, 11.851], [2.045, 9.368, 3.971], [3.836, 4.945, 10.353], [0.837, 8.472, 6.633], [0.188, 5.541, 7.03], [9.85, 2.171, 8.394], [11.848, 10.117, 4.31], [2.32, 7.347, 9.284], [4.331, 1.875, 5.621], [4.754, 10.721, 2.525], [2.872, 4.15, 7.275], [3.895, 0.248, 0.719], [9.697, 12.545, 1.261], [11.277, 6.212, 0.065], [1.646, 11.932, 11.509], [5.19, 4.912, 4.727], [12.458, 0.14, 8.603], [10.769, 3.777, 5.417], [0.638, 10.063, 9.155], [4.941, 2.53, 8.893], [9.862, 5.317, 2.607], [11.829, 0.709, 3.415], [10.549, 9.148, 10.049], [11.67, 6.944, 4.683], [10.758, 0.472, 6.142], [3.333, 9.7, 10.706], [0.166, 10.952, 1.512], [2.257, 6.494, 12.42], [7.253, 2.203, 6.689], [10.371, 9.249, 0.226], [0.106, 3.141, 8.587], [11.471, 11.535, 11.46], [0.967, 11.597, 6.097], [4.698, 8.008, 4.042], [10.892, 2.8, 1.025], [8.571, 4.921, 7.11], [2.211, 2.083, 10.479], [9.864, 8.568, 2.915], [0.91, 1.393, 0.926], [11.004, 10.329, 7.225]], "Ni": [[7.477, 6.659, 8.853], [10.757, 4.736, 8.307], [4.511, 7.613, 11.62], [6.465, 2.248, 4.017], [4.576, 0.657, 3.288], [9.199, 6.44, 5.016], [4.668, 5.33, 0.085]], "Ta": [[8.357, 7.182, 0.691], [7.397, 7.148, 3.43], [7.255, 0.979, 9.52], [5.559, 10.374, 12.311], [8.997, 9.058, 5.637], [7.017, 9.832, 4.106], [9.156, 11.506, 4.11], [9.511, 11.978, 9.193], [6.097, 9.864, 6.778], [10.583, 4.026, 10.559], [8.891, 1.386, 3.919], [6.603, 10.971, 9.565], [6.897, 0.012, 2.27], [6.232, 3.178, 11.881], [8.783, 4.513, 12.529], [6.455, 12.559, 4.892], [7.987, 2.457, 1.5], [6.666, 5.074, 1.626], [8.943, 1.753, 11.459], [5.531, 12.506, 7.551], [5.725, 7.865, 1.088], [5.309, 2.63, 1.923], [8.166, 11.743, 6.855], [7.653, 10.002, 1.3], [8.28, 9.166, 8.311], [7.053, 7.298, 6.323], [8.55, 11.211, 11.533], [9.255, 6.475, 10.534], [6.558, 6.012, 11.383], [6.692, 0.363, 12.296], [7.889, 3.929, 9.755], [7.46, 8.681, 11.195]]}}, "notes_on_the_results": {"known_limit": "A later test found that the cells of amorphous Mg₆₁Ta₃₂Ni₇ have partly unmixed. On average, Mg is 90% of the atoms in a cell's richer half and 37% in the other, where a random mix would give about 69% and 53%. The means over the cells may therefore depend on their size, and needn't be a uniform film's."}, "run_times": ["tight r²SCAN relaxation in our DFT code, 6 runs (100 atoms): 59 to 114 s each on 16 vCPUs (AMD EPYC, Intel Xeon).", "r²SCAN relaxations in our DFT code at a strain of each sign, 32 runs (100 atoms): 100 to 303 s each on 16 vCPUs (AMD EPYC, Intel Xeon)."]}